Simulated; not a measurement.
{"material": "amorphous TiO₂ on monolayer MoS₂", "family": "amorphous insulators on monolayer channels", "design": {"channel": "MoS2", "host": "Ti", "guest": null, "share": 0.2, "nitrogen": 0}, "what": "one periodic stack of amorphous TiO₂ and monolayer MoS₂, with two interfaces", "formula": "Mo12Ti38H8O80S24", "method": "A stack is periodic, with one perfect trigonal prismatic sheet of 12 formula units between the two faces of a film of the insulator. The film was melted and quenched alone by the learned potential PET-MAD, with every mass set to 25 u, and four hydrogens on each face, which extra anions balance (two H₂O in an oxide). Restraints kept it within 21 Å, the anions apart, and each hydrogen on an anion near its face. That potential, with D3's dispersion, laid the sheet on the film and set the stack's height. Then r²SCAN+rVV10 relaxed its atoms for up to about eight steps at Γ, and r²SCAN at one other k-point lined up the sheet and the film's middle by the potentials at their atoms. The insulator's edges are medians over 6 cells of the glass alone, which PET-MAD quenched and r²SCAN relaxed. They are from PBE0 with 1/ε∞ of exact exchange, in one snapshot of PET-MAD's zero-point and 300 K vibrations. The sheet is cut from the 2H crystal, as r²SCAN+rVV10 relaxes that. Its edges are the free sheet's in HSE06, each moved as spin–orbit coupling moves r²SCAN's. The code is our DFT code, but for the crystal, the spin–orbit shifts and the glass's ε∞, which are VASP's.", "check_against_measurements": {"summary": "This method failed its check, against 20 barriers for holes by photoemission on MoS₂ and WS₂ of one or more layers. A change of insulator was 1.31 eV off (root mean square), where 0.5 was allowed and predicting no change gives 1.28. The values were 1.0 eV off, and the worst, one each of TiO₂ and ZnO, 2.5 eV. Three changes of channel on silica were 0.95 eV off, against 0.57. Six conduction edges by internal photoemission were from 0.4 eV too low to 1.4 eV too high. These figures are from before hydrogen was tethered to the anions in the melt. The channel's gap, which the barrier for electrons subtracts, is unchecked, as are the density, the permittivity and the bonds.", "properties": {}}, "caveats": ["The barriers rest on the dipoles of the film's faces, which the potential and the assumed amount of hydrogen set, and the standard errors leave that out. The potential feels no long-range field, and nothing keeps a film unpolarised. So a stack's barriers are for the film's middle, between faces whose own can differ by 2 eV. An insulator that is grown on a sheet may meet it quite differently, and its screening of the sheet's gap isn't included.", "A stack has a gap if r²SCAN gives it over 0.3 eV at its one k-point. The others are averaged in, and the mean is unsound if they are the majority.", "By our own rule, a cell is partly crystallised if its cations' strongest Bragg peak is over half a perfect crystal's. Glassy ones have 0.15 to 0.4 of it, and some lie between.", "The hybrid's gaps of these glasses can miss those of real films by about 2 eV either way. Silica's is 9.9 eV against a measured 8.9 (Afanas'ev and Stesmans, 2000).", "The quick quench leaves defects in some films, such as molecules of water, or silicon with under four anions."], "against_photoemission": "In this design's mean, the barrier for holes is within 0.1 eV of one group's measured value. In this design's estimate for four sheets, against channels of more than one layer, the barrier for holes is 2.46 eV above one group's measured value. Those two groups' measurements conflict by about 2.5 eV, once the calculated change with thickness is allowed for.", "this_stack": {"electron_barrier_ev": 0.367, "hole_barrier_ev": 2.205, "r2scan_gap_at_one_k_point_ev": 1.533}, "mean_of_all_stacks": {"electron_barrier_ev": 0.47, "hole_barrier_ev": 2.103, "percent_with_a_gap": 100.0}, "partly_crystallised": false, "strongest_bragg_peak_of_the_cations": 0.289, "closest_pair_across_without_hydrogen": {"atoms": "S–O", "angstrom": 3.05}, "hydrogens_on_no_anion": 0, "oxygens_with_two_or_more_hydrogens": 0, "quench_ps": 14.4, "structure_from_learned_potential": {"lattice_angstrom": [[11.0, 0.0, 0.0], [-5.5, 9.526, 0.0], [0.0, 0.0, 24.483]], "sites_fractional": [["Mo", 0.1758, 0.6601, 0.0604], ["S", 0.8424, 0.3271, 0.9963], ["S", 0.8428, 0.3273, 0.1233], ["Mo", 0.3435, 0.9935, 0.0603], ["S", 0.0098, 0.6605, 0.9968], ["S", 0.0087, 0.6595, 0.1239], ["Mo", 0.1761, 0.161, 0.0601], ["S", 0.8438, 0.8262, 0.9971], ["S", 0.8406, 0.8257, 0.1232], ["Mo", 0.3424, 0.4939, 0.06], ["S", 0.0091, 0.1603, 0.9964], ["S", 0.0087, 0.1613, 0.1231], ["Mo", 0.509, 0.8268, 0.0604], ["S", 0.1762, 0.4945, 0.9965], ["S", 0.1755, 0.4933, 0.1235], ["Mo", 0.5093, 0.3269, 0.0599], ["S", 0.1758, 0.9936, 0.9972], ["S", 0.1767, 0.9944, 0.1236], ["Mo", 0.675, 0.6594, 0.0597], ["S", 0.3429, 0.3275, 0.9966], ["S", 0.3429, 0.3278, 0.1234], ["Mo", 0.842, 0.9932, 0.0598], ["S", 0.5088, 0.6608, 0.9965], ["S", 0.5088, 0.6603, 0.1236], ["Mo", 0.6763, 0.1607, 0.06], ["S", 0.3427, 0.8259, 0.9972], ["S", 0.3426, 0.8269, 0.124], ["Mo", 0.8427, 0.4932, 0.06], ["S", 0.5096, 0.1605, 0.9966], ["S", 0.5101, 0.1613, 0.1235], ["Mo", 0.0091, 0.826, 0.0606], ["S", 0.676, 0.4931, 0.9964], ["S", 0.6759, 0.4936, 0.1234], ["Mo", 0.009, 0.3276, 0.0596], ["S", 0.6751, 0.9933, 0.9966], ["S", 0.6759, 0.9943, 0.1235], ["O", 0.7747, 0.1828, 0.3884], ["Ti", 0.3081, 0.1893, 0.7632], ["O", 0.9279, 0.9353, 0.781], ["O", 0.4525, 0.6222, 0.5146], ["Ti", 0.5008, 0.5146, 0.3716], ["O", 0.6943, 0.2323, 0.7057], ["O", 0.3504, 0.5628, 0.394], ["O", 0.9341, 0.1237, 0.4848], ["O", 0.5121, 0.9288, 0.3277], ["Ti", 0.5816, 0.7167, 0.6974], ["O", 0.7565, 0.4124, 0.4379], ["O", 0.5706, 0.7775, 0.6301], ["Ti", 0.5051, 0.9133, 0.7491], ["O", 0.9409, 0.6514, 0.4939], ["O", 0.7802, 0.9412, 0.4197], ["Ti", 0.9812, 0.5881, 0.6723], ["O", 0.4373, 0.2528, 0.5257], ["O", 0.4815, 0.8465, 0.4373], ["Ti", 0.5322, 0.1491, 0.6567], ["O", 0.1308, 0.6192, 0.5963], ["O", 0.5164, 0.4845, 0.2996], ["O", 0.2769, 0.0371, 0.4791], ["O", 0.2378, 0.5063, 0.7819], ["O", 0.1678, 0.1407, 0.5764], ["Ti", 0.8119, 0.9115, 0.5018], ["O", 0.262, 0.6852, 0.3323], ["Ti", 0.8534, 0.2263, 0.6841], ["O", 0.7724, 0.8664, 0.8838], ["Ti", 0.3646, 0.2297, 0.4422], ["O", 0.4108, 0.8506, 0.5758], ["O", 0.472, 0.2322, 0.7136], ["O", 0.911, 0.4033, 0.6441], ["O", 0.2312, 0.007, 0.7748], ["O", 0.8307, 0.6542, 0.8274], ["O", 0.619, 0.1668, 0.4944], ["O", 0.9991, 0.9208, 0.4934], ["O", 0.5755, 0.3259, 0.6212], ["O", 0.5277, 0.5289, 0.7054], ["O", 0.1579, 0.8005, 0.4141], ["O", 0.4005, 0.7087, 0.7204], ["O", 0.827, 0.3933, 0.5479], ["Ti", 0.1184, 0.7135, 0.3488], ["O", 0.807, 0.8138, 0.3028], ["Ti", 0.1084, 0.9407, 0.4379], ["O", 0.0034, 0.3311, 0.8384], ["O", 0.9686, 0.8574, 0.3796], ["Ti", 0.0915, 0.2972, 0.4978], ["O", 0.4053, 0.4341, 0.5995], ["Ti", 0.9459, 0.7642, 0.5573], ["O", 0.2466, 0.7066, 0.4922], ["O", 0.6502, 0.4973, 0.5329], ["Ti", 0.1707, 0.214, 0.342], ["O", 0.4811, 0.1913, 0.4042], ["O", 0.5826, 0.723, 0.3588], ["O", 0.8297, 0.8369, 0.5662], ["O", 0.04, 0.541, 0.3887], ["Ti", 0.2524, 0.8194, 0.6144], ["Ti", 0.4379, 0.7757, 0.5067], ["O", 0.0597, 0.3069, 0.5753], ["O", 0.175, 0.238, 0.7855], ["O", 0.0812, 0.3116, 0.412], ["Ti", 0.4498, 0.7744, 0.3699], ["O", 0.9793, 0.9572, 0.2276], ["O", 0.516, 0.444, 0.4478], ["Ti", 0.1739, 0.4753, 0.367], ["Ti", 0.8983, 0.1296, 0.4031], ["O", 0.2801, 0.2599, 0.6852], ["Ti", 0.0015, 0.4404, 0.5753], ["O", 0.0684, 0.8908, 0.8693], ["Ti", 0.8556, 0.9605, 0.7199], ["O", 0.0686, 0.7884, 0.2935], ["Ti", 0.2774, 0.0791, 0.5557], ["O", 0.1765, 0.7478, 0.6855], ["O", 0.9154, 0.6582, 0.6152], ["O", 0.0642, 0.3124, 0.685], ["O", 0.1869, 0.0913, 0.2991], ["O", 0.4534, 0.2596, 0.8106], ["O", 0.1449, 0.8668, 0.5689], ["O", 0.3363, 0.9491, 0.885], ["O", 0.1703, 0.1173, 0.4115], ["O", 0.2703, 0.3342, 0.4915], ["Ti", 0.7732, 0.7837, 0.3836], ["O", 0.0535, 0.4487, 0.4954], ["Ti", 0.2075, 0.8821, 0.8303], ["O", 0.7654, 0.3818, 0.8038], ["Ti", 0.0769, 0.6182, 0.4638], ["Ti", 0.6424, 0.2938, 0.5504], ["O", 0.4942, 0.9643, 0.6772], ["O", 0.5677, 0.0734, 0.7909], ["O", 0.3502, 0.3271, 0.3744], ["Ti", 0.068, 0.3119, 0.7722], ["O", 0.748, 0.7357, 0.4648], ["Ti", 0.6554, 0.2257, 0.4264], ["O", 0.6289, 0.1397, 0.596], ["Ti", 0.6144, 0.9471, 0.6047], ["Ti", 0.7191, 0.547, 0.4625], ["O", 0.8828, 0.1604, 0.7492], ["Ti", 0.601, 0.2468, 0.7766], ["Ti", 0.015, 0.9249, 0.2974], ["O", 0.0124, 0.0477, 0.673], ["O", 0.9722, 0.0936, 0.3413], ["O", 0.3386, 0.8295, 0.79], ["O", 0.1713, 0.3747, 0.3107], ["Ti", 0.4631, 0.3817, 0.6607], ["Ti", 0.1223, 0.2104, 0.6426], ["O", 0.7716, 0.7883, 0.6911], ["O", 0.0309, 0.5095, 0.738], ["O", 0.3479, 0.0402, 0.6194], ["Ti", 0.4532, 0.4561, 0.5276], ["O", 0.7811, 0.0577, 0.6489], ["O", 0.652, 0.8788, 0.7482], ["O", 0.7039, 0.5896, 0.3827], ["Ti", 0.9014, 0.5608, 0.7882], ["O", 0.6503, 0.918, 0.532], ["O", 0.8644, 0.5997, 0.72], ["O", 0.0947, 0.6867, 0.8104], ["Ti", 0.8945, 0.836, 0.843], ["Ti", 0.2219, 0.6623, 0.7512], ["H", 0.6015, 0.5548, 0.2822], ["H", 0.053, 0.0404, 0.2106], ["H", 0.4772, 0.9673, 0.3009], ["H", 0.7526, 0.8378, 0.2791], ["H", 0.3198, 0.0004, 0.9132], ["H", 0.3285, 0.5154, 0.7758], ["H", 0.7645, 0.9494, 0.8809], ["H", 0.0697, 0.3954, 0.8646]]}, "structure_after_r2scan": {"lattice_angstrom": [[11.0, 0.0, 0.0], [-5.5, 9.526, 0.0], [0.0, 0.0, 24.483]], "sites_fractional": [["Mo", 0.1917, 0.6395, 0.0557], ["S", 0.8579, 0.306, 0.9917], ["S", 0.8589, 0.3067, 0.1193], ["Mo", 0.3589, 0.9729, 0.0563], ["S", 0.0253, 0.6398, 0.9917], ["S", 0.0249, 0.639, 0.1196], ["Mo", 0.192, 0.1401, 0.0558], ["S", 0.8596, 0.8052, 0.9919], ["S", 0.8569, 0.8044, 0.119], ["Mo", 0.3584, 0.4729, 0.0553], ["S", 0.0251, 0.1391, 0.9915], ["S", 0.0246, 0.1399, 0.1189], ["Mo", 0.5251, 0.806, 0.0557], ["S", 0.1915, 0.4732, 0.9915], ["S", 0.1917, 0.4725, 0.1191], ["Mo", 0.525, 0.3061, 0.0557], ["S", 0.1921, 0.9733, 0.993], ["S", 0.1916, 0.973, 0.1199], ["Mo", 0.6915, 0.6389, 0.0551], ["S", 0.3584, 0.3059, 0.9917], ["S", 0.3585, 0.3069, 0.1194], ["Mo", 0.8583, 0.972, 0.0553], ["S", 0.525, 0.6399, 0.9915], ["S", 0.5251, 0.639, 0.1192], ["Mo", 0.692, 0.1396, 0.0559], ["S", 0.3586, 0.8064, 0.9922], ["S", 0.3585, 0.8056, 0.1197], ["Mo", 0.8584, 0.4729, 0.0555], ["S", 0.5253, 0.1394, 0.9923], ["S", 0.5257, 0.14, 0.1198], ["Mo", 0.0249, 0.8056, 0.056], ["S", 0.6914, 0.472, 0.9915], ["S", 0.6918, 0.4731, 0.1192], ["Mo", 0.0249, 0.3063, 0.0553], ["S", 0.6914, 0.9731, 0.9921], ["S", 0.6923, 0.9725, 0.1195], ["O", 0.7706, 0.19, 0.3896], ["Ti", 0.3043, 0.1947, 0.7644], ["O", 0.9254, 0.9345, 0.7807], ["O", 0.4477, 0.6294, 0.5163], ["Ti", 0.4968, 0.5216, 0.374], ["O", 0.6905, 0.2388, 0.7068], ["O", 0.3471, 0.5712, 0.396], ["O", 0.9294, 0.1314, 0.4865], ["O", 0.5085, 0.933, 0.3279], ["Ti", 0.5769, 0.7241, 0.6973], ["O", 0.7537, 0.4201, 0.4403], ["O", 0.5623, 0.7841, 0.6304], ["Ti", 0.5005, 0.9188, 0.75], ["O", 0.9359, 0.6591, 0.4956], ["O", 0.777, 0.9484, 0.4217], ["Ti", 0.9742, 0.594, 0.6766], ["O", 0.4311, 0.2592, 0.5267], ["O", 0.4786, 0.8556, 0.4383], ["Ti", 0.5257, 0.1554, 0.6585], ["O", 0.1321, 0.6286, 0.5956], ["O", 0.5099, 0.4881, 0.3021], ["O", 0.2703, 0.0433, 0.4808], ["O", 0.2341, 0.5099, 0.7821], ["O", 0.1623, 0.146, 0.578], ["Ti", 0.8078, 0.9182, 0.5034], ["O", 0.2574, 0.6909, 0.3341], ["Ti", 0.8484, 0.2315, 0.6856], ["O", 0.7764, 0.8821, 0.8842], ["Ti", 0.3581, 0.2363, 0.4438], ["O", 0.4049, 0.8603, 0.5755], ["O", 0.4697, 0.2412, 0.7155], ["O", 0.9093, 0.4121, 0.6465], ["O", 0.2299, 0.0117, 0.7731], ["O", 0.8304, 0.6603, 0.8321], ["O", 0.6162, 0.175, 0.4954], ["O", 0.9931, 0.9276, 0.4947], ["O", 0.5687, 0.3319, 0.6227], ["O", 0.5224, 0.5363, 0.7071], ["O", 0.1528, 0.8064, 0.4154], ["O", 0.3956, 0.715, 0.721], ["O", 0.8219, 0.4019, 0.5511], ["Ti", 0.1141, 0.7209, 0.3499], ["O", 0.8021, 0.8207, 0.305], ["Ti", 0.1033, 0.9468, 0.4393], ["O", 0.9931, 0.3343, 0.8379], ["O", 0.9638, 0.8638, 0.3808], ["Ti", 0.0862, 0.3049, 0.499], ["O", 0.3962, 0.4383, 0.6013], ["Ti", 0.9419, 0.7715, 0.5595], ["O", 0.2419, 0.7097, 0.4918], ["O", 0.6434, 0.5028, 0.5347], ["Ti", 0.165, 0.2207, 0.3433], ["O", 0.4772, 0.2008, 0.4064], ["O", 0.5783, 0.7281, 0.361], ["O", 0.825, 0.8434, 0.5682], ["O", 0.0342, 0.5472, 0.39], ["Ti", 0.247, 0.8255, 0.6163], ["Ti", 0.4324, 0.7827, 0.5076], ["O", 0.0583, 0.317, 0.5771], ["O", 0.1698, 0.2416, 0.7881], ["O", 0.077, 0.3195, 0.4141], ["Ti", 0.4451, 0.7805, 0.3716], ["O", 0.9697, 0.956, 0.2278], ["O", 0.5109, 0.4522, 0.4496], ["Ti", 0.1704, 0.4838, 0.3686], ["Ti", 0.8944, 0.1375, 0.4048], ["O", 0.2756, 0.2662, 0.687], ["Ti", 0.999, 0.4498, 0.5776], ["O", 0.0712, 0.9043, 0.8696], ["Ti", 0.8515, 0.9657, 0.7212], ["O", 0.0654, 0.7967, 0.2952], ["Ti", 0.2737, 0.0863, 0.5576], ["O", 0.1704, 0.7518, 0.6873], ["O", 0.9146, 0.6652, 0.6173], ["O", 0.062, 0.3212, 0.6876], ["O", 0.1809, 0.0983, 0.3], ["O", 0.4482, 0.2644, 0.8123], ["O", 0.1417, 0.8734, 0.5697], ["O", 0.3419, 0.961, 0.8826], ["O", 0.1643, 0.1231, 0.4127], ["O", 0.2651, 0.3401, 0.4934], ["Ti", 0.7692, 0.7919, 0.3853], ["O", 0.0432, 0.4529, 0.4968], ["Ti", 0.2062, 0.8904, 0.8308], ["O", 0.7602, 0.3861, 0.8065], ["Ti", 0.0696, 0.6225, 0.465], ["Ti", 0.6375, 0.302, 0.5516], ["O", 0.4888, 0.9707, 0.6782], ["O", 0.5635, 0.0792, 0.7915], ["O", 0.3425, 0.3347, 0.3773], ["Ti", 0.065, 0.3165, 0.7732], ["O", 0.7402, 0.7414, 0.4669], ["Ti", 0.6515, 0.2341, 0.4276], ["O", 0.6207, 0.1465, 0.597], ["Ti", 0.6082, 0.955, 0.605], ["Ti", 0.7142, 0.5544, 0.4641], ["O", 0.8782, 0.1612, 0.7493], ["Ti", 0.5968, 0.2527, 0.7783], ["Ti", 0.0102, 0.9324, 0.2976], ["O", 0.0076, 0.0578, 0.6738], ["O", 0.9671, 0.1009, 0.3428], ["O", 0.3364, 0.8333, 0.7913], ["O", 0.1651, 0.3818, 0.3127], ["Ti", 0.4579, 0.3892, 0.6622], ["Ti", 0.1191, 0.2202, 0.6436], ["O", 0.7664, 0.7961, 0.6895], ["O", 0.0255, 0.515, 0.7405], ["O", 0.3411, 0.0465, 0.6222], ["Ti", 0.4476, 0.4629, 0.5294], ["O", 0.775, 0.0649, 0.6487], ["O", 0.6486, 0.8845, 0.7487], ["O", 0.7, 0.5961, 0.3852], ["Ti", 0.8982, 0.5663, 0.7923], ["O", 0.645, 0.9241, 0.5331], ["O", 0.8571, 0.6044, 0.7243], ["O", 0.0937, 0.6946, 0.8114], ["Ti", 0.8948, 0.8444, 0.8449], ["Ti", 0.218, 0.667, 0.7531], ["H", 0.5949, 0.5543, 0.2834], ["H", 0.042, 0.0343, 0.2076], ["H", 0.4856, 0.952, 0.2923], ["H", 0.7442, 0.8385, 0.2806], ["H", 0.3284, 0.0137, 0.9112], ["H", 0.3256, 0.5195, 0.7781], ["H", 0.7526, 0.9536, 0.8766], ["H", 0.0499, 0.3609, 0.8705]]}, "definitions": "The barrier for holes is the channel's valence edge less the insulator's, and that for electrons is the insulator's conduction edge less the channel's. By our own rule, the glass's valence edge passes over one filled level for every 20 anions, which in oxides usually puts it 0.2 to 0.7 eV under the highest, and with nitrogen can put it further. Its conduction edge passes over up to as many empty levels that are spread over fewer than ten atoms.", "run_times": ["r²SCAN and HSE06 on the channel in our DFT code, 2 runs (3 to 12 atoms): 8 to 30 s each on 16 vCPUs (AMD EPYC, Intel Xeon).", "melt, quench and vibrations of the glass with PET-MAD, 6 runs (105 atoms): 1,273 to 3,228 s each on 4 vCPUs (AMD EPYC, Intel Xeon).", "r²SCAN relaxation of the glass in our DFT code, 6 runs (105 atoms): 143 to 1,404 s each on 16 vCPUs (AMD EPYC, Intel Xeon).", "levels of the glass in our DFT code, once with HSE06 and twice with dielectric-dependent PBE0, 6 runs (105 atoms): 282 to 732 s each on 16 vCPUs (AMD EPYC).", "melt and quench of the film with PET-MAD, 16 runs (126 atoms): 887 to 2,590 s each on 4 vCPUs (AMD EPYC, Intel Xeon).", "relaxation of the sheet on the film with PET-MAD and D3, 16 runs (162 atoms): 304 to 731 s each on 4 vCPUs (AMD EPYC, Intel Xeon).", "r²SCAN+rVV10 relaxation of the stack in our DFT code, 16 runs (162 atoms): 61 to 125 s each on 16 vCPUs (AMD EPYC, Intel Xeon)."]}